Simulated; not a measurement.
{"formula": "PbSO3", "space_group": "P2_1/m", "property": "refractive index and optical absorption", "method": {"name": "r²SCAN by independent particles, moved to HSE06's gap, without excitons, local fields, phonons or spin–orbit coupling", "program": "dft", "known_error": "In our tests on 54 crystals with direct gaps over 1.2 eV, it missed the refractive index measured below the gap by 3% on average, while Abbe numbers were about a quarter too high, and absorption near the edge was often only half the measured."}, "notes": ["If p, d or f levels of Pb form a band edge, spin–orbit coupling mixes them, which can shrink the spread between polarisations.", "The onsets share the error of HSE06's gap. In our tests on 56 compounds of Tl, Pb or Bi, HSE06 without spin–orbit coupling missed the measured gap by 0.5 eV on average, and was usually too wide.", "Coordinates of k are in the reciprocal axes of the conventional cell.", "The remaining notes are on the crystal's structure and ground state.", "The gap in r²SCAN is typically 20 to 30% too narrow, by our tests.", "With spin–orbit coupling a gap in r²SCAN is usually too narrow, so it needn't be nearer the real one than the gap without."], "caution": "Some of these results are doubtful; see the notes after them.", "structure": {"cell": {"a": 4.514, "b": 5.345, "c": 6.351, "beta": 105.86}, "sites": [["Pb", "2e", 0.1439, 0.25, 0.2777], ["S", "2e", 0.412, 0.25, 0.8262], ["O", "2e", 0.7625, 0.25, 0.8665], ["O", "4f", 0.301, 0.0243, 0.6743]], "relaxed_in": "r²SCAN", "starting_structure": "a measured one from the Crystallography Open Database"}, "values": {"refractive_index_at_long_wavelengths": 2.04, "electronic_permittivity": 4.16, "refractive_index_at_589_nm": 2.09, "refractive_index_at_589_nm_by_polarisation": {"along b": 2.08, "at 25° from a": 2.09, "at 41° from c": 2.11}, "birefringence_at_long_wavelengths": 0.032, "birefringence_at_589_nm": 0.035, "abbe_number": 28, "onset_of_direct_absorption_at_1_per_μm_eV": 4.46, "onset_above_band_gap_eV": 0.01, "onset_of_direct_absorption_at_10_per_μm_eV": 4.89, "direct_absorption_at_589_nm_per_μm": 0, "efficiency_of_an_ideal_solar_cell_0.5_μm_thick_by_direct_absorption_percent": 0.0}, "measured": ["The measured refractive index is about 2.052, for sodium light, a mean of the three principal indices, by immersion in liquids, on natural crystals (Paar et al., Mineralogical Magazine, 1984).", "The measured refractive index is about 2.04, for light polarised along b, for sodium light, on a natural crystal (Paar et al., Mineralogical Magazine, 1984). In this crystal's measurements, a, b and c should be those of about 4.50, 5.33 and 6.41 Å. They haven't been renamed to suit the calculated cell, which may name its axes otherwise, as may the papers.", "An index that is measured with visible or near-infrared light lies above its long-wavelength limit, and the more so the nearer the light is to the gap."], "ground_state": {"method": "r²SCAN", "program": "dft", "energy_above_hull_meV_per_atom": 100, "magnetic_order": "none"}, "notes_on_the_results": {"notes": ["Every transition is moved up by 0.70 eV, which makes the least direct gap 4.44 eV, as in HSE06. That is also its band gap.", "The transition across r²SCAN's least direct gap, at the zone-boundary point k = (0.5, 0, 0), is allowed: its Kane energy 2|p|²/m is 2.40 eV, as a mean over polarisations.", "Some polarisation reaches 1 per μm at 4.44 eV, and at 5.04 eV all of them do, a spread of 0.60 eV. The first polarisation lies at 10° from c and the last along b, 90° apart.", "Up to 11 eV, the mean ε₂, smoothed, has peaks of 6.6 at 6.6 eV and 6.3 at 7.4 eV.", "Spin–orbit coupling, which is left out, narrows the least direct gap by 0.56 eV, and may move the onsets by as much."]}, "run_times": {"this_property": ["HSE06 single point with band energies (10 atoms, 36 k-points, bands at 6 k-points): 13 s on 16 vCPUs (AMD EPYC).", "r²SCAN single point with independent-particle optics, 2 runs (10 atoms, 120 k-points): 9 s (1 k-point for the optics, 19 empty bands) and 3.5 min (32 empty bands) on 4 vCPUs (AMD EPYC).", "Together these used 18 vCPU-minutes."]}}